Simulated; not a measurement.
{"formula": "ZnInGaTeSe3", "space_group": "P1", "property": "Seebeck coefficient against doping and temperature", "of": {"carriers": "electrons"}, "method": {"name": "Boltzmann equation at a constant relaxation time, on r²SCAN's bands with spin–orbit coupling and without rVV10", "program": "The DFT code and BoltzTraP2 26.3.1", "known_error": "In our only tests with gaps over 1 eV in r²SCAN, on three oxides and TiCoSb, whose gaps reach 2.2 eV, it fell short of all 14 measured coefficients, typically by a third."}, "notes": ["BoltzTraP2 interpolated the bands from 387 k-points that symmetry leaves distinct, and misses further points near the edges by about 1 meV.", "Each mass is that of one parabolic band with as many electrons and the same conductivity or Seebeck coefficient.", "The values without an axis are for grains of all orientations side by side. In so low a symmetry the axes are the conductivity's principal ones, which are found anew at each doping and temperature.", "While one sign of carrier conducts, the coefficient depends on how the relaxation time changes with energy, and not on its length. The second set of values has scattering in proportion to the density of states, which in doped crystals missed measurements by more, nearly always falling short, and sometimes had the wrong sign.", "Doping only moves the Fermi level in the static crystal's bands, which is crude at 10²¹ per cm³. Phonon drag and polarons are left out, and whether the crystal can be so doped or so heated isn't calculated.", "The remaining notes are on the crystal's structure and ground state.", "The gap in r²SCAN+rVV10 is typically 20 to 30% too narrow, by our tests.", "With spin–orbit coupling a gap in r²SCAN+rVV10 is usually too narrow, so it needn't be nearer the real one than the gap without."], "caution": "Some of these results are doubtful; see the notes after them.", "values": {"net_doping_per_cm3": [1e+18, 1e+19, 1e+20, 1e+21], "seebeck_coefficient_microvolt_per_K": {"300 K": [-266, -103, -45, null], "600 K": [-365, -185, -86, null], "900 K": [-441, -255, -127, null]}, "seebeck_coefficient_with_scattering_by_density_of_states_microvolt_per_K": {"300 K": [-215, -62, -5, null], "600 K": [-298, -116, -9, null], "900 K": [-352, -163, -25, null]}, "seebeck_coefficient_by_axis_microvolt_per_K": {"best conducting": {"300 K": [-266, -103, -48, null], "600 K": [-367, -187, -92, null], "900 K": [-446, -260, -134, null]}, "second": {"300 K": [-266, -103, -40, null], "600 K": [-363, -182, -79, null], "900 K": [-436, -249, -121, null]}, "third": {"300 K": [-266, -102, -47, null], "600 K": [-366, -186, -88, null], "900 K": [-442, -256, -124, null]}}, "conductivity_over_relaxation_time_1e18_per_ohm_m_s": {"300 K": [0.16, 1.5, 11, null], "600 K": [0.15, 1.4, 10, null], "900 K": [0.13, 1.2, 9.6, null]}, "conductivity_over_relaxation_time_by_axis_1e18_per_ohm_m_s": {"best conducting": {"300 K": [0.18, 1.7, 13, null], "600 K": [0.17, 1.6, 13, null], "900 K": [0.15, 1.4, 12, null]}, "second": {"300 K": [0.18, 1.7, 11, null], "600 K": [0.16, 1.5, 11, null], "900 K": [0.14, 1.3, 10, null]}, "third": {"300 K": [0.12, 1.1, 8.0, null], "600 K": [0.11, 1.0, 7.7, null], "900 K": [0.093, 0.9, 7.1, null]}}, "undoped_seebeck_coefficient_microvolt_per_K": {"900 K": -553}, "undoped_seebeck_coefficient_with_scattering_by_density_of_states_microvolt_per_K": {"900 K": -812}, "undoped_seebeck_coefficient_by_axis_microvolt_per_K": {"best conducting": {"900 K": -386}, "second": {"900 K": -729}, "third": {"900 K": -607}}, "undoped_conductivity_over_relaxation_time_1e18_per_ohm_m_s": {"900 K": 0.00051}, "undoped_conductivity_over_relaxation_time_by_axis_1e18_per_ohm_m_s": {"best conducting": {"900 K": 0.00066}, "second": {"900 K": 0.00051}, "third": {"900 K": 0.00037}}, "undoped_carriers_of_each_sign_per_cm3": {"900 K": 3300000000000000.0}, "fermi_level_above_the_conduction_band_bottom_eV": {"300 K": [-0.01, 0.09, 0.32, null], "600 K": [-0.08, 0.06, 0.31, null], "900 K": [-0.19, 0.01, 0.27, null]}, "conductivity_mass_in_electron_masses": {"300 K": [0.18, 0.19, 0.26, null], "600 K": [0.19, 0.2, 0.27, null], "900 K": [0.22, 0.23, 0.29, null]}, "seebeck_mass_in_electron_masses": {"300 K": [0.17, 0.17, 0.33, null], "600 K": [0.18, 0.2, 0.33, null], "900 K": [0.22, 0.24, 0.35, null]}, "highest_power_factor_over_relaxation_time_1e10_W_per_m_K2_s": {"300 K": 2.2, "600 K": 8.9, "900 K": 20}, "doping_at_that_power_factor_per_cm3": {"300 K": 1e+20, "600 K": 3e+20, "900 K": 4e+20}, "seebeck_coefficient_at_that_power_factor_microvolt_per_K": {"300 K": -43, "600 K": -59, "900 K": -85}, "with_a_coefficient_of_at_least_100_microvolt_per_K": {"highest_power_factor_over_relaxation_time_1e10_W_per_m_K2_s": {"300 K": 1.6, "600 K": 6.9, "900 K": 18}, "doping_at_that_power_factor_per_cm3": {"300 K": 6e+18, "600 K": 6e+19, "900 K": 2e+20}, "seebeck_coefficient_at_that_power_factor_microvolt_per_K": {"300 K": -134, "600 K": -100, "900 K": -101}}, "gap_of_these_bands_eV": 1.47}, "structure": {"cell": {"a": 5.818, "b": 5.825, "c": 6.868, "alpha": 113.88, "beta": 113.8, "gamma": 91.31}, "sites": [["Zn", "1a", 0, 0, 0], ["In", "1a", 0.4862, 0.5177, 0.0031], ["Ga", "1a", 0.2585, 0.7765, 0.5142], ["Te", "1a", 0.8811, 0.3746, 0.2923], ["Se", "1a", 0.0983, 0.1192, 0.7326], ["Se", "1a", 0.3786, 0.9176, 0.2747], ["Se", "1a", 0.6223, 0.636, 0.7316]], "relaxed_in": "r²SCAN+rVV10", "starting_structure": "a calculated one from the Open Quantum Materials Database"}, "ground_state": {"method": "r²SCAN+rVV10", "program": "dft", "energy_above_hull_meV_per_atom": 19, "magnetic_order": "none"}, "notes_on_the_results": {"notes": ["The bands have a gap of 1.47 eV, against a gap of 1.58 eV without spin–orbit coupling.", "Within 0.3 eV of their bottom, the conduction bands have minima at Γ (one valley) and at the zone-boundary point k = (0.5, 0.5, −0.5) (one valley, 0.24 eV higher). Here k is in the reciprocal axes of the conventional cell. Valleys with a barrier of under 15 meV between them count as one.", "The undoped values hang on the gap, and the coefficient above all on the assumption that electrons and holes have the same relaxation time. At 900 K they hold only for a perfect crystal, since a real one's defects can outnumber so few carriers. At 900 K the coefficient can be tens of μV/K off, since the sums count no state over 18 kT from the Fermi level. At 300 and 600 K the gap is too wide for the sums to give them.", "A null Seebeck coefficient at one doping is where the Fermi level would lie over 0.5 eV beyond the gap, which wasn't calculated.", "The highest power factor is sought among the dopings of 10¹⁷ to 10²¹ per cm³ that give the coefficient the carriers' own sign, and leave the Fermi level within 0.5 eV of the gap. At 600 and 900 K it is still rising at one of those limits. At 300, 600 and 900 K its coefficient is under 100 μV/K in size, so the carriers' own conduction of heat would leave a poor thermoelectric."]}, "run_times": {"this_property": ["r²SCAN single point, 2 runs (7 atoms): 16 s (4×4×4 k-mesh) and 31 s (240 k-points) on 4 vCPUs.", "r²SCAN single point with band energies (7 atoms, 4×4×4 k-mesh, bands at 196 k-points): 13 s on 16 vCPUs (AMD EPYC).", "r²SCAN single point with band energies (7 atoms, 4×4×4 k-mesh, bands at 7 k-points): 9 s on 4 vCPUs (Intel Xeon).", "r²SCAN+SOC single point with band energies, 3 runs (7 atoms, 4×4×4 k-mesh): from 28 s (bands at 107 k-points) to 41 s (bands at 190 k-points) on 16 vCPUs (AMD EPYC), summing to 1.7 min.", "BoltzTraP2, band interpolation and Boltzmann transport (7 atoms, 10 bands, 387 irreducible k-points): 10 s on 4 vCPUs (Intel Xeon).", "BoltzTraP2, band interpolation and search for valleys (7 atoms, 10 bands, 387 irreducible k-points): 7 s on 4 vCPUs (Intel Xeon).", "Together these used 35 vCPU-minutes."]}}